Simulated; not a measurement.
{"material": "amorphous SiO₂/largely crystalline HfO₂ with an oxide layer of 50% Al and 50% Zr", "family": "dipole layers between amorphous silica and largely crystalline hafnia", "design": {"dopant": "Al", "codopant": "Zr", "share": 50}, "added_cations_1e14_per_cm2": {"Al": 3.63, "Zr": 3.63}, "method": "Learned potentials made this structure. NEP89 quenched the two films, and PET-MAD relaxed them, and then, with every mass set to 25 u, melted the middle of the stack at 5000 K, held it at 3200 K for 4.5 ps, cooled it to 1400 K in 9 ps and then to 100 K, and relaxed it. r²SCAN at 500 eV (PAW, Γ point, dipole correction) then relaxed it for up to 12 steps, towards 0.12 eV/Å. Atoms tagged 0 stayed where the potentials put them, and those tagged 2 moved as one body. The undoped stacks' and crystalline oxides' values were calculated beforehand in the DFT code, with the same PAW files. A threshold shift is the vacuum step of a blank, which is the same stack with a layer of HfO₂, less this stack's.", "check_against_measurements": "This method missed its check: for six elements, differences between mean shifts were 0.32 V off, where 0.25 was allowed and predicting no change gives 0.44. That supports a large change's direction, and not its size. The other quantities are unchecked. Measured with Al alone, in other stacks: +40 mV for each 10¹⁴/cm² (Suarez-Segovia et al., IEEE Electron Device Letters), and +0.12 V for 0.56 nm of its oxide (Zheng et al., IEEE Transactions on Electron Devices, 2022). No measured shift was compared for Zr.", "limits": "There is no silicon channel, gate metal or fixed charge, and the layer was put at the interface by hand. The potentials have no explicit long-range electrostatics. PET-MAD's energies favour large dipoles more than r²SCAN's do, so it probably exaggerates differences between layers. The slab's free faces can set its gap. The melt's height is fixed by an assumed volume for each oxide, which the added thickness mostly repeats.", "note": "This is one small glass. Its step scatters from glass to glass by 0.6 to 1.2 V, depending on the layer, so only the mean of many is a prediction. A state's shares are as the DFT code divides it among the atoms, and another division would give other shares.", "zero_of_the_shifts": "The blank only adds HfO₂ to HfO₂, which should shift nothing, yet its vacuum step lies 0.26 ± 0.05 V from that of the stack with no layer, for an unknown cause. So the zero of these shifts is unsure by about that much, and those from the blank were mostly more negative than the measured ones.", "threshold_shift_of_all_cells_V": {"mean": 0.092, "standard_error": 0.076, "cells": 128, "mean_from_the_stack_with_no_layer": 0.357}, "r2SCAN": {"vacuum_step_hafnia_less_silica_eV": -1.977, "slab_gap_eV": 4.39, "highest_filled_state_shares": {"O": 0.96, "Si": 0.02, "Hf": 0.01, "Al": 0.02, "Zr": 0.0}, "lowest_empty_state_shares": {"O": 0.4, "Si": 0.0, "Hf": 0.48, "Al": 0.0, "Zr": 0.11}, "threshold_shift_V": 0.115, "largest_force_left_eV_per_angstrom": 0.052, "dopants": {"Al": {"effective_coordination_number": 4.32, "oxygen_bond_angstrom": 1.805, "share_of_its_oxygens_on_Si": 0.4, "share_of_its_oxygens_on_Hf": 0.6}, "Zr": {"effective_coordination_number": 5.19, "oxygen_bond_angstrom": 2.08, "share_of_its_oxygens_on_Si": 0.1, "share_of_its_oxygens_on_Hf": 0.85}}, "Si_O_Si_bridges": 43, "oxygens_on_one_Si": 10, "O_O_bonds": 0}, "structure_from_the_learned_potentials": {"cell_angstrom": [10.5, 10.5, 29.0], "elements": "O O O O Si O Si O O O O O Si O O Si Si Si O Si Si O O O Si O Si O O Si O O O Si O O O O O Si Si O O Si O O O O O Si Si O O O O O O Si Si O Si O O O Si Si O O Si O O Si O Hf Hf O O O O O O O O O O O O Hf O O Hf Hf O O O Hf Hf O O Hf O Hf Hf O Hf Hf Hf Hf O O Hf O Hf O O O O O O O O O O Hf O O O O Hf Hf Hf Hf O O O O Hf O Hf O O Hf O O O Al Al O O Zr O O Al O Zr O Zr Zr O O O O O Al O O", "tags": "0100111100100001010001101111000100100000111011001000101111110001101011012121122222111221122212221112111211211122221211112111212221121222222121111111111111111111111111", "positions_angstrom": [[7.958, 3.794, 7.797], [6.076, 8.708, 10.314], [5.118, 6.359, 5.497], [9.864, 5.05, 6.246], [2.897, 9.735, 9.702], [0.786, 2.823, 9.926], [3.231, 4.655, 11.02], [5.82, 7.932, 12.944], [9.252, 0.925, 7.949], [0.346, 1.408, 5.816], [4.717, 4.404, 11.625], [6.62, 9.999, 7.811], [1.799, 3.466, 8.76], [5.679, 4.941, 7.586], [5.818, 0.955, 5.638], [5.218, 7.775, 14.473], [1.825, 1.175, 6.493], [5.85, 9.194, 11.89], [1.164, 7.209, 6.704], [4.845, 2.131, 6.189], [5.746, 4.946, 5.953], [6.433, 3.7, 9.831], [6.451, 2.3, 11.941], [1.703, 10.051, 6.499], [0.942, 1.352, 10.604], [1.629, 6.972, 12.613], [8.559, 5.861, 12.005], [9.93, 5.019, 12.082], [5.318, 7.782, 7.827], [0.31, 5.913, 7.278], [3.46, 8.271, 6.152], [2.186, 4.291, 12.188], [8.858, 8.914, 8.978], [5.643, 9.071, 8.76], [2.74, 8.756, 10.99], [2.117, 8.838, 8.578], [7.311, 4.863, 5.489], [4.976, 3.59, 5.437], [1.847, 2.175, 7.781], [2.095, 8.552, 6.979], [9.527, 7.509, 9.598], [6.312, 7.372, 15.631], [7.813, 0.79, 10.129], [9.296, 1.217, 6.319], [8.548, 6.729, 13.403], [3.136, 3.809, 9.606], [4.357, 10.012, 9.078], [9.771, 6.56, 8.304], [8.516, 6.825, 10.677], [6.4, 3.652, 8.27], [5.002, 7.804, 6.227], [8.697, 2.614, 5.743], [0.469, 7.59, 10.356], [8.28, 0.032, 5.77], [10.32, 0.254, 10.192], [8.859, 1.584, 12.51], [2.869, 6.184, 10.505], [8.997, 0.05, 9.28], [7.536, 1.101, 11.716], [2.692, 3.069, 17.447], [6.719, 10.214, 6.174], [3.318, 1.574, 5.915], [5.481, 2.404, 7.699], [0.936, 1.388, 12.238], [10.214, 1.151, 13.282], [8.514, 4.124, 6.301], [2.334, 0.683, 10.107], [6.064, 8.851, 5.549], [6.21, 3.824, 11.404], [4.538, 10.117, 12.155], [1.253, 4.799, 8.011], [1.918, 7.38, 11.055], [6.353, 2.444, 21.739], [8.501, 9.445, 19.447], [7.817, 2.442, 23.132], [8.653, 4.421, 15.404], [7.762, 0.853, 19.335], [1.099, 5.945, 21.742], [1.1, 9.449, 21.739], [1.102, 2.448, 21.749], [9.075, 9.458, 21.542], [3.864, 7.698, 23.498], [2.1, 6.2, 18.445], [5.879, 1.738, 15.744], [10.326, 4.19, 19.888], [6.67, 4.19, 23.561], [3.827, 9.459, 21.543], [3.877, 9.578, 19.311], [4.1, 0.391, 17.375], [3.862, 4.196, 23.509], [5.24, 7.693, 22.033], [7.822, 5.941, 23.131], [1.824, 7.79, 16.202], [1.425, 7.697, 23.551], [9.078, 2.445, 21.55], [5.234, 0.695, 22.031], [3.983, 1.991, 16.22], [4.322, 8.462, 17.53], [6.952, 9.449, 17.862], [10.484, 0.698, 22.034], [0.753, 5.884, 14.566], [6.174, 7.518, 17.644], [0.66, 7.613, 17.877], [6.675, 7.692, 23.557], [3.774, 5.875, 19.477], [3.032, 9.44, 16.197], [7.822, 9.446, 23.128], [3.701, 2.391, 19.426], [4.997, 0.687, 19.903], [1.984, 8.998, 18.77], [2.572, 5.945, 23.128], [6.349, 9.444, 21.743], [2.57, 2.446, 23.136], [9.11, 4.196, 23.505], [8.495, 0.71, 16.284], [1.418, 0.694, 23.56], [4.724, 9.325, 14.87], [4.743, 7.711, 19.892], [10.205, 7.556, 19.822], [1.274, 0.084, 16.769], [9.109, 0.694, 23.506], [3.868, 6.876, 14.501], [3.225, 0.937, 14.767], [6.39, 4.256, 18.349], [6.667, 0.695, 23.557], [10.318, 0.817, 19.855], [3.86, 0.698, 23.505], [1.421, 4.198, 23.563], [10.487, 7.697, 22.029], [9.021, 2.472, 19.414], [8.85, 5.976, 19.392], [10.486, 4.194, 22.037], [5.211, 2.587, 18.008], [9.077, 5.947, 21.545], [9.114, 7.698, 23.498], [3.829, 5.942, 21.545], [2.571, 9.449, 23.126], [3.827, 2.45, 21.551], [5.234, 4.191, 22.036], [5.06, 4.227, 19.941], [6.351, 5.94, 21.746], [9.173, 2.688, 16.078], [7.594, 7.632, 19.455], [5.006, 5.745, 17.902], [2.553, 4.096, 19.802], [0.941, 5.287, 12.843], [1.003, 0.069, 18.668], [7.734, 2.779, 17.643], [10.001, 9.495, 18.115], [9.288, 6.246, 15.128], [2.312, 9.111, 14.187], [10.198, 5.783, 17.749], [3.64, 10.155, 13.613], [10.321, 2.772, 17.711], [6.609, 0.933, 17.43], [10.087, 10.142, 13.886], [1.204, 4.293, 18.333], [10.026, 9.959, 15.849], [9.676, 7.975, 16.157], [2.441, 0.849, 19.409], [7.533, 5.844, 17.73], [10.386, 2.047, 14.642], [7.792, 4.192, 19.774], [2.139, 7.308, 14.389], [7.275, 4.869, 12.015], [7.089, 10.167, 12.31]]}, "structure_after_r2SCAN": {"cell_angstrom": [10.5, 10.5, 29.0], "elements": "O O O O Si O Si O O O O O Si O O Si Si Si O Si Si O O O Si O Si O O Si O O O Si O O O O O Si Si O O Si O O O O O Si Si O O O O O O Si Si O Si O O O Si Si O O Si O O Si O Hf Hf O O O O O O O O O O O O Hf O O Hf Hf O O O Hf Hf O O Hf O Hf Hf O Hf Hf Hf Hf O O Hf O Hf O O O O O O O O O O Hf O O O O Hf Hf Hf Hf O O O O Hf O Hf O O Hf O O O Al Al O O Zr O O Al O Zr O Zr Zr O O O O O Al O O", "tags": "0100111100100001010001101111000100100000111011001000101111110001101011012121122222111221122212221112111211211122221211112111212221121222222121111111111111111111111111", "positions_angstrom": [[7.958, 3.794, 7.797], [6.159, 8.716, 10.26], [5.118, 6.359, 5.497], [9.864, 5.05, 6.246], [2.9, 9.733, 9.692], [0.757, 2.83, 9.893], [3.21, 4.663, 11.032], [5.799, 7.944, 12.783], [9.252, 0.925, 7.949], [0.346, 1.408, 5.816], [4.694, 4.407, 11.644], [6.62, 9.999, 7.811], [1.799, 3.466, 8.76], [5.679, 4.941, 7.586], [5.818, 0.955, 5.638], [5.167, 7.834, 14.292], [1.825, 1.175, 6.493], [5.895, 9.24, 11.796], [1.164, 7.209, 6.704], [4.845, 2.131, 6.189], [5.746, 4.946, 5.953], [6.42, 3.723, 9.83], [6.437, 2.322, 11.932], [1.703, 10.051, 6.499], [0.937, 1.352, 10.536], [1.55, 6.974, 12.555], [8.542, 5.867, 11.975], [9.906, 5.012, 12.011], [5.318, 7.782, 7.827], [0.31, 5.913, 7.278], [3.46, 8.271, 6.152], [2.171, 4.313, 12.212], [8.858, 8.914, 8.978], [5.643, 9.071, 8.76], [2.721, 8.761, 10.986], [2.117, 8.838, 8.578], [7.311, 4.863, 5.489], [4.976, 3.59, 5.437], [1.847, 2.175, 7.781], [2.095, 8.552, 6.979], [9.505, 7.509, 9.582], [6.269, 7.476, 15.441], [7.782, 0.796, 10.09], [9.296, 1.217, 6.319], [8.562, 6.76, 13.351], [3.119, 3.797, 9.634], [4.357, 10.012, 9.078], [9.771, 6.56, 8.304], [8.49, 6.822, 10.645], [6.4, 3.652, 8.27], [5.002, 7.804, 6.227], [8.697, 2.614, 5.743], [0.45, 7.616, 10.319], [8.28, 0.032, 5.77], [10.3, 0.256, 10.181], [8.873, 1.652, 12.395], [2.844, 6.183, 10.495], [8.978, 0.045, 9.265], [7.523, 1.136, 11.668], [2.651, 3.211, 17.094], [6.719, 10.214, 6.174], [3.318, 1.574, 5.915], [5.481, 2.404, 7.699], [0.979, 1.394, 12.165], [10.211, 1.11, 13.123], [8.514, 4.124, 6.301], [2.326, 0.686, 10.046], [6.064, 8.851, 5.549], [6.193, 3.847, 11.398], [4.586, 10.188, 11.938], [1.253, 4.799, 8.011], [1.884, 7.387, 11.013], [6.33, 2.595, 21.407], [8.432, 9.58, 19.146], [7.794, 2.593, 22.8], [8.578, 4.422, 15.093], [7.735, 0.994, 19.056], [1.076, 6.096, 21.411], [1.077, 9.6, 21.407], [1.079, 2.599, 21.417], [9.052, 9.609, 21.21], [3.841, 7.849, 23.166], [2.055, 6.331, 18.15], [5.878, 1.867, 15.45], [10.3, 4.348, 19.555], [6.647, 4.341, 23.229], [3.804, 9.61, 21.211], [3.837, 9.736, 19.003], [4.085, 0.583, 17.049], [3.839, 4.347, 23.177], [5.217, 7.844, 21.701], [7.799, 6.092, 22.799], [1.823, 7.932, 15.98], [1.402, 7.848, 23.219], [9.055, 2.596, 21.218], [5.211, 0.846, 21.699], [3.974, 2.166, 15.843], [4.28, 8.635, 17.254], [6.868, 9.584, 17.645], [10.461, 0.849, 21.702], [0.696, 5.886, 14.531], [6.123, 7.66, 17.43], [0.638, 7.763, 17.616], [6.652, 7.844, 23.225], [3.731, 6.008, 19.154], [3.0, 9.61, 15.916], [7.799, 9.597, 22.796], [3.666, 2.541, 19.075], [4.987, 0.85, 19.552], [1.942, 9.14, 18.534], [2.549, 6.096, 22.796], [6.326, 9.595, 21.411], [2.548, 2.597, 22.805], [9.086, 4.348, 23.173], [8.389, 0.767, 16.062], [1.395, 0.846, 23.228], [4.692, 9.4, 14.617], [4.744, 7.845, 19.561], [10.182, 7.664, 19.518], [1.235, 0.196, 16.509], [9.086, 0.845, 23.174], [3.831, 6.921, 14.332], [3.208, 1.004, 14.482], [6.366, 4.403, 18.022], [6.644, 0.846, 23.225], [10.312, 1.003, 19.546], [3.837, 0.849, 23.173], [1.398, 4.35, 23.231], [10.464, 7.848, 21.698], [8.989, 2.613, 19.1], [8.837, 6.091, 19.07], [10.463, 4.345, 21.705], [5.154, 2.78, 17.657], [9.054, 6.098, 21.214], [9.091, 7.85, 23.167], [3.806, 6.093, 21.213], [2.548, 9.6, 22.795], [3.804, 2.601, 21.219], [5.211, 4.342, 21.704], [5.035, 4.374, 19.615], [6.328, 6.092, 21.414], [9.073, 2.72, 15.807], [7.57, 7.732, 19.162], [4.976, 5.891, 17.601], [2.518, 4.225, 19.455], [0.883, 5.294, 12.823], [0.973, 0.213, 18.379], [7.676, 2.893, 17.369], [9.964, 9.651, 17.877], [9.222, 6.28, 15.112], [2.295, 9.177, 13.936], [10.164, 5.909, 17.399], [3.609, 10.207, 13.338], [10.261, 2.899, 17.4], [6.506, 1.058, 17.183], [10.029, 10.082, 13.63], [1.177, 4.419, 17.972], [9.966, 10.081, 15.604], [9.666, 8.107, 15.968], [2.424, 0.994, 19.088], [7.539, 5.978, 17.376], [10.38, 1.908, 14.543], [7.753, 4.341, 19.458], [2.105, 7.381, 14.249], [7.244, 4.894, 12.018], [7.113, 10.202, 12.299]]}, "run_times": ["melt and quench of 2 cells with the learned potential PET-MAD, 64 runs (166 atoms): 2,160 to 4,729 s each on 4 vCPUs (Intel Xeon).", "r²SCAN relaxation, 128 runs (166 atoms): 83 to 837 s each on 16 vCPUs (AMD EPYC, Intel Xeon).", "HSE06 single point, 4 runs (166 atoms): 379 to 714 s each on 16 vCPUs (AMD EPYC, Intel Xeon)."]}